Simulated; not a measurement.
{"formula": "Y2Cr2O7", "space_group": "C2/m", "property": "altermagnetism and spin splitting", "method": {"name": "r²SCAN+U (U = 1 eV on Cr)", "program": "dft", "known_error": "Its classing of a given order agreed with a second analysis for all 137 antiferromagnets in our tests, so it is as sure as the calculated order and structure."}, "notes": ["These values belong to the calculated collinear order, which may well not be the real one, and another order would have others.", "The remaining notes are on the crystal's structure and ground state.", "In our tests on oxides, the gap in r²SCAN with a U missed measured ones by 0.5 eV on average, and was about as often too wide as too narrow.", "r²SCAN+U can choose the wrong magnetic order, or give one to a crystal that really has none."], "values": {"is_altermagnet": false, "largest_spin_moment_within_a_sphere_μB": 1.5}, "structure": {"cell": {"a": 6.769, "b": 9.311, "c": 5.052, "beta": 101.22}, "sites": [["Y", "4g", 0, 0.3083, 0], ["Cr", "4i", 0.2393, 0, 0.4044], ["O", "2c", 0, 0, 0.5], ["O", "4i", 0.4112, 0, 0.7214], ["O", "8j", 0.234, 0.1592, 0.2114]], "relaxed_in": "r²SCAN+U (U = 1 eV on Cr)", "starting_structure": "a calculated one from the Alexandria database"}, "ground_state": {"method": "r²SCAN+U", "program": "dft", "energy_above_hull_meV_per_atom": 107, "magnetic_order": "antiferromagnetic"}, "notes_on_the_results": {"notes": ["In the calculated order, spins are parallel out to 3.47 Å, and opposed in all of the Cr–Cr pairs at 3.56 Å and in none at 4.69 Å. The real crystal's pattern can be another.", "It isn't an altermagnet, since a translation takes one spin's atoms to the other's, which makes the two spins' bands the same at every k-point. None of the orders that were searched is one.", "The remaining notes are on the crystal's structure and ground state.", "Another structure of this formula, one built by analogy with a form of Y₂Mn₂O₇, in space group I4_1/a, lies 69 meV per atom below the crystal."]}}